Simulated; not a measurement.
{"formula": "BiTeI", "space_group": "P3m1", "property": "an insulator's onset of absorption, refractive index and limiting solar efficiency", "method": {"name": "an absorption spectrum, starting from the crystal as relaxed in r²SCAN+rVV10", "program": "dft", "settings": {"gap": "own", "wavelength": 589, "thickness": 500}, "run_in": "r²SCAN+rVV10", "by_quantity": ["optical gap: r²SCAN+rVV10 with independent particles and r²SCAN+rVV10's gap, where absorption reaches 1 per μm", "birefringence: r²SCAN+rVV10 with independent particles and r²SCAN+rVV10's gap, at long wavelengths; in size", "electronic permittivity: r²SCAN+rVV10 with independent particles and r²SCAN+rVV10's gap; a mean over directions", "refractive index: r²SCAN+rVV10 with independent particles and r²SCAN+rVV10's gap, at long wavelengths; a mean over directions"], "in_general": "Direct transitions are summed as independent particles, usually on r²SCAN's bands, and all are moved by one shift, to the chosen method's least direct gap. Excitons, local fields, phonons and spin–orbit coupling are left out. Abbe numbers are typically a quarter too high, and absorption near the edge is often only half the measured. The DFT code gives the shifted dielectric function and the gap's transitions, from few k-points, since it interpolates by k·p theory. Our own scripts work out the absorption, indices, Kane energy and a film's limiting efficiency under NREL's ASTM G173 spectrum.", "caveats": ["It is sometimes given in P3, a subgroup of this structure's P3m1."]}, "values": {"photon_energy_at_which_absorption_reaches_1_per_μm_in_eV": 1.56, "height_of_the_onset_of_absorption_above_the_band_gap_in_eV": 0.09, "Kane_energy_of_the_transition_across_the_least_direct_gap_in_eV": 0.82, "spread_of_the_onset_of_absorption_between_polarisations_in_eV": 0.04, "absorption_coefficient_at_589_nm_in_per_μm": 14.28, "limiting_solar_efficiency_of_a_film_500_nm_thick_in_%": 29.0, "refractive_index_at_589_nm": 4.66, "refractive_index_at_589_nm_if_that_lies_below_the_direct_gap": null, "long-wave_refractive_index_by_independent_particles": 3.45, "electronic_permittivity_by_independent_particles": 11.94, "birefringence_at_589_nm": 0.909, "birefringence_at_589_nm_if_that_lies_below_the_direct_gap": null, "long-wave_birefringence_by_independent_particles": 0.239, "Abbe_number": null}, "structure": {"cell": {"a": 4.357, "c": 7.012}, "sites": [["Bi", "1a", 0, 0, 0], ["Te", "1b", "1/3", "2/3", 0.2426], ["I", "1c", "2/3", "1/3", 0.7005]], "relaxed_in": "r²SCAN+rVV10", "starting_structure": "a calculated one from the Materials Project"}, "notes_on_the_results": {"notes": ["Optical spectrum by independent particles, in the DFT code with r²SCAN+rVV10, without excitons, local fields, phonons or spin–orbit coupling. The least direct gap is the same as in r²SCAN+rVV10, 1.50 eV. The band gap in r²SCAN+rVV10 is 1.47 eV, and without phonons nothing is absorbed between the two.", "The transition across r²SCAN+rVV10's least direct gap, at A, is weak: its Kane energy 2|p|²/m is 0.82 eV, as a mean over polarisations (0.00 across c and 2.5 along c). The first one at that point whose mean Kane energy is 1 eV or more lies 0.53 eV higher.", "Averaged over polarisations, absorption reaches 1 per μm (10⁴ cm⁻¹) at 1.56 eV, which is 0.09 eV above the band gap of 1.47 eV, and 10 per μm at 2.02 eV. At 589 nm (2.10 eV) it is 14 per μm.", "The polarisations' onsets lie close together: their spread, from where one reaches 1 per μm to where all do, is 0.04 eV.", "Up to 9 eV, the mean ε₂ has peaks of 24 at 3.3 eV and 5.4 at 7.9 eV.", "With the ions held, the mean permittivity is 11.94 in the static limit, for a long-wave index of 3.45 and a birefringence of 0.239. At 589 nm the mean refractive index is 4.66 (4.95 across c and 4.04 along c), with a birefringence of 0.909. That photon's energy lies above the direct gap, so the index there is the real part of a complex one, and can change fast with the wavelength. The mean index rises by 0.3800 from 656 to 486 nm, for an Abbe number of 9.6, which doesn't count, since the crystal absorbs at or near those wavelengths.", "Sunlight (AM1.5G) offers 30.0 mA/cm² above the band gap of 1.47 eV, of which a film 500 nm thick on a mirror, with no reflection at its front, absorbs 26.9. With only the radiative loss of a perfect absorber with that gap, the film's efficiency would be 29.0%.", "Local fields would lower the index and the absorption most for light polarised perpendicular to its layers. With Bi, spin–orbit coupling could lower the edge by anything from almost nothing to about 1.2 eV, depending on which states form it, and any change that the coupling has been found to make in this crystal's gap is a guide to how much. If p, d or f levels of Bi, Te and I form a band edge, spin–orbit coupling mixes them, which can brighten a weak or forbidden transition, though not one that parity forbids."]}, "run_times": {"this_calculation": ["r²SCAN+rVV10 single point with independent-particle optics, 2 runs (3 atoms, 196 k-points): 24 s (1 k-point for the optics, 8 empty bands) and 2.7 min (21 empty bands) on 4 vCPUs (Intel Xeon)."]}}